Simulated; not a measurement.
{"formula": "Cu3NbSe2S2", "space_group": "Cmm2", "property": "point defect", "of": {"defect": "Se on S's site"}, "method": {"name": "HSE06 supercell at one k-point, with the atoms held where r²SCAN left them after a search in PBEsol, and corrected for its size", "program": "VASP 6.6.1, with our DFT code for the band gap and the permittivities, and pydefect 0.10.1 for the correction"}, "notes": ["Charges from +2 to −2 were calculated, in a supercell of 48 atoms whose images lie 9.8 Å apart. There, at one mean-value k-point, away from Γ, VASP relaxed 15 defect structures with PBEsol, and then, with r²SCAN, the best at each charge that the defect held. A relaxation stops, often at its first step in the second functional, once it is predicted to gain under 4 meV more in the first or 8 meV in the second, and that gain is counted. One that runs out of steps may have up to 50 meV left. The size correction (after Kumagai and Oba) uses a static permittivity of 6.8 to 6.9 by axis.", "VASP then ran HSE06 on one of the defect's structures and on the perfect cell, with the atoms held. Those are the states that were stable in r²SCAN or might become so, and the hybrid hasn't tested any other charge. The valence-band top is the perfect cell's highest level, moved by r²SCAN's step from its k-point to the true top, and the gap of 2.3 eV is HSE06's by our DFT code.", "An electron that might trap itself beside it wasn't sought. Only the nearest neighbours are listed, so longer bonds may be left out.", "The remaining notes are on the crystal's structure and ground state.", "r²SCAN puts Cu's and Ag's filled d levels too high, so such a compound's gap is typically 0.6 to 1.1 eV too narrow, and can close."], "values": {"host_band_gap_eV": 2.32, "stable_charges": [0], "transition_levels": []}, "structure": {"cell": {"a": 7.763, "b": 8.004, "c": 5.568}, "sites": [["Cu", "2a", 0, 0, 0], ["Cu", "4c", 0.25, 0.25, 0.4815], ["Nb", "2a", 0, 0, 0.4952], ["Se", "4d", 0.2585, 0, 0.7445], ["S", "4e", 0, 0.2344, 0.2519]], "relaxed_in": "r²SCAN", "starting_structure": "a calculated one from the Materials Project"}, "ground_state": {"method": "r²SCAN", "program": "our DFT code", "energy_above_hull_meV_per_atom": 0, "magnetic_order": "none"}, "notes_on_the_results": {"notes": ["The defect is neutral at every Fermi level, with no level found in the gap. No positive state was found to be stable in the gap. No negative state was found to be stable in the gap.", "Counting from the valence-band top, the study from r²SCAN's energies, in the same gap, has no level in the gap.", "At a charge of 0, it has 3 Cu at 2.45 Å and 1 Nb at 2.46 Å, where S had 1 Nb at 2.31 Å and 3 Cu at 2.33 Å."], "on_the_method": {"known_error": "This sort of defect wasn't checked systematically, but donors' levels deeper than 0.1 eV were 0.3 eV from measured ones on average, and anion vacancies' 0.5 eV."}}, "run_times": {"this_property": ["Our DFT code, r²SCAN single point (8 atoms, 48 k-points): 9 s on 4 vCPUs (AMD EPYC).", "Our DFT code, HSE06 single point with band energies (8 atoms, 54 k-points, bands at 7 k-points): 76 s on 16 vCPUs (AMD EPYC).", "Our DFT code, r²SCAN single point with band energies (8 atoms, 108 k-points, bands at 4 k-points): 10 s on 4 vCPUs (AMD EPYC).", "Our DFT code, r²SCAN DFPT Γ-point phonons, permittivity and Born charges with their ground state (8 atoms, 96 k-points, further k-points of its own for the field's response): 42 s on 16 vCPUs (AMD EPYC).", "pydefect, finite-size charge corrections, 12 runs: 2 to 4 s each on 4 vCPUs, summing to 30 s.", "Its runs, timed or not, include those on the perfect crystal, and the semilocal search for the defect's structures."]}}